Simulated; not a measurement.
{"formula": "GaN", "crystal": "GaN", "space_group": "P6_3mc", "property": "how much a point defect lowers the lattice thermal conductivity", "of": {"defect": "As on N's site", "site": "2b (0.3333, 0.6667, 0.3768)", "charge": 0, "unpaired_electrons": 0, "guest's_distance_from_that_site_in_r²SCAN_Å": 0.03, "masses_amu": {"As": 74.9, "N": 14.0}, "1e20_per_cm3_as_percent_of_the_atoms": 0.11}, "series": ["Defects on N's site in GaN, at a charge of 0, as scatterers of heat", "As on N's site in GaN, at each charge, as a scatterer of heat", "As on N's site in different crystals, at a charge of 0, as a scatterer of heat"], "method": {"programs": "VASP 6.6.1 for the forces, phono3py 4.13 for three-phonon scattering and the Boltzmann equation, FourPhonon 1.3 for four-phonon scattering, and our own scripts for the sum over the three lowest branches, isotope scattering (by Tamura's formula), relaxations, force constants and T-matrix", "steps": ["The defect's spin and starting structure were taken from a separate search of ours in VASP, among several structures. By that search's energies in r²SCAN, set against HSE06's band edges, this is its stable charge for Fermi levels from 0.81 to 3.21 eV above the valence-band top, in a gap of 3.21 eV.", "It was relaxed in r²SCAN in supercells of 72 and 192 sites, and from r²SCAN's structure in HSE06 and in PBEsol in 72, each at that method's own lattice constants. Since one k-point can distort a defect in the small supercell, r²SCAN relaxed it there with 3 symmetric ones, and the force that one alone then leaves was taken out of the other two methods' relaxations. Its distances and stretching constants are given for the large supercell in r²SCAN, and for the small one in the other two.", "In each of those, force constants were calculated for the guest and its first neighbours, and for any far-moved or spin-bearing atoms and their neighbours, by moves of ±0.02 Å, with symmetry used for equivalent atoms. In r²SCAN's small supercell that was done for the nearest 18 atoms, out to about the second neighbours, and every method takes the outer ones' part from there. HSE06 and PBEsol take the change from the small supercell to the large one from r²SCAN. Further out, to about 9 Å, the change in the force constants comes from the defect's strain and the pure crystal's third-order constants.", "Each phonon's rate of scattering is the T-matrix's, which holds to all orders for one defect in an endless crystal (after Mingo and others, 2010). It's averaged over the defect's orientations, multiplied by the concentration, and added to the phonon's other rates. A rate that is given for a frequency is a weighted mean over the phonons within about 12% of it, each scaled to it as the fourth power (or within about 20% and as the square, for the pure crystal's). So near a sharp resonance it can be far from the rate at that very frequency. Mass and bonds interfere, so their separate parts don't add up to the whole. A resonance here is a frequency at which one scattering channel's phase shift rises through an odd multiple of π/2, where that channel scatters as strongly as it can. It may be sharp or very broad, and is counted only if the shift goes on by at least 0.1π before it falls back. The shifts are found with the crystal's spectrum smoothed over about 0.2% of its highest frequency, so a resonance that needs a sharper feature of that spectrum, such as a flat band's edge, isn't counted. In 200 tests on coarser grids of frequencies and wavevectors, 96% gave the same result within 3%. In the others the lowest resonance moved by up to 60%, or was found on only one grid.", "The pure crystal was relaxed in each method, at 0 K and with no thermal expansion. HSE06's was relaxed in r²SCAN with the hybrid's change in the forces and stress added, as found in a supercell of 72 atoms.", "Its harmonic force constants come from moving each atom by ±0.02 Å, in r²SCAN in a supercell of 192 atoms. HSE06's and PBEsol's are those, plus the method's own difference from r²SCAN in 72 atoms. Each supercell has one k-point, away from Γ, and a cutoff of 420 eV. The dipoles' long-range part has VASP's Born charges in PBEsol, and the electronic permittivity in r²SCAN from our DFT code. It's multiplied by 1.05 in HSE06 and 0.91 in PBEsol, as fitted to their distant force constants.", "Its third- and fourth-order constants were fitted to the forces in small, randomly shaken supercells, in r²SCAN and in PBEsol. HSE06 has no fit of its own. It takes r²SCAN's, with the third order multiplied by 0.99, the ratio of the two methods' cubic forces in one shaken supercell.", "The conductivity is the lattice's alone, with three-phonon, four-phonon and natural isotope scattering, and is a mean over directions unless one is named. Relaxation times were summed over a mesh of 10,935 wavevectors, except in the three lowest branches, which our own script summed over 6,000 distinct ones that crowd towards Γ. There the three- and four-phonon rates are interpolated, with the three-phonon ones near Γ calculated on meshes two and four times as fine. For longer waves than were calculated, both are taken to fall as the square of the frequency. What the full solution of the Boltzmann equation adds to the relaxation times' result was taken from a mesh of 2,025 wavevectors, and the tunnelling between branches was added."], "known_error": "This method missed our pass mark against measurements at 300 K. For 11 impurities that give few free carriers, r²SCAN's added thermal resistivity is typically off by a factor of 1.6, either way, where the mark was 1.5. The worst three are off by 2.5 to 3, and the conductivity itself typically by 22%. Of 21 pairs of their samples that differ clearly, 15 are in the right order. A twelfth impurity gave no result. The change in the force constants is cut off beyond the nearest atoms, in every method alike. Against r²SCAN's own forces for a frozen sound wave, on ten dopants, that put the bonds' part of the scattering off by about 10% in the middle of the acoustic band, and by a typical factor of 1.5 (2.7 at worst) at the lowest frequencies tested, either way. Against published calculations of 12 defects, r²SCAN's added resistivity is within 40% for nine. For three shallow dopants it's about two to four times smaller than theirs, which we haven't explained."}, "results": {"r²SCAN": {"mean_conductivity_at_300_K_W_per_m_K": {"pure": 236, "1e17 per cm³": 236, "1e18 per cm³": 232, "1e19 per cm³": 205, "1e20 per cm³": 123, "1e21 per cm³": 47.5}, "defects_per_cm3_that_lower_it_by": {"a tenth": 7e+18, "half": 1.1e+20}, "with_1e20_defects_per_cm3": {"fall_at_300_K_percent": 48, "added_thermal_resistivity_at_300_K_m_K_per_kW": 3.9, "conductivity_at_300_K_with_part_of_the_scattering_W_per_m_K": {"the change of mass alone": 166, "the change of the bonds alone": 154}, "other_conductivities_W_per_m_K": {"across c, at 300 K": {"pure": 234, "with_defects": 120}, "along c, at 300 K": {"pure": 241, "with_defects": 128}, "at 200 K": {"pure": 388, "with_defects": 175}, "at 400 K": {"pure": 169, "with_defects": 96.7}, "at 600 K": {"pure": 106, "with_defects": 69.1}, "with boundaries that limit free paths to 20 nm, at 300 K": {"pure": 21.3, "with_defects": 16.6}, "with boundaries that limit free paths to 100 nm, at 300 K": {"pure": 61.5, "with_defects": 37.0}, "with boundaries that limit free paths to 1000 nm, at 300 K": {"pure": 147, "with_defects": 71.5}}, "below_which_half_of_the_heat_is_carried_by_relaxation_times_at_300_K": {"frequency_THz": {"pure": 3.5}, "free_path_nm": {"pure": 350}}, "mean_scattering_rates_of_phonons_at_300_K_per_ns": {"1 THz": {"by_the_defects": 0.075, "by_their_mass_alone": 0.035, "by_their_bonds_alone": 0.031, "in_the_pure_crystal": 1.3}, "1.5 THz": {"by_the_defects": 0.48, "by_their_mass_alone": 0.19, "by_their_bonds_alone": 0.17, "in_the_pure_crystal": 2.2}, "2 THz": {"by_the_defects": 2.2, "by_their_mass_alone": 0.66, "by_their_bonds_alone": 0.66, "in_the_pure_crystal": 3.9}, "3 THz": {"by_the_defects": 59, "by_their_mass_alone": 4.7, "by_their_bonds_alone": 6.5, "in_the_pure_crystal": 12}, "4 THz": {"by_the_defects": 81, "by_their_mass_alone": 25, "by_their_bonds_alone": 67, "in_the_pure_crystal": 30}, "6 THz": {"by_the_defects": 55, "by_their_mass_alone": 12, "by_their_bonds_alone": 48, "in_the_pure_crystal": 27}}}, "lowest_resonance": {"frequency_THz": 3.5}, "the_guest's_neighbours": [{"to": "3 Ga", "distance_Å": 2.25, "stretching_constant_eV_per_Å2": 13.0}, {"to": "1 Ga", "distance_Å": 2.26, "stretching_constant_eV_per_Å2": 12.1}], "N's_neighbours_in_the_pure_crystal": [{"to": "4 Ga", "distance_Å": 1.95, "stretching_constant_eV_per_Å2": 8.2}], "principal_stiffnesses_against_moving_that_atom_alone_eV_per_Å2": {"As": [21.8, 21.8, 22.4], "N in the pure crystal": [19.4, 19.4, 19.5]}}, "HSE06": {"mean_conductivity_at_300_K_W_per_m_K": {"pure": 234, "1e17 per cm³": 234, "1e18 per cm³": 230, "1e19 per cm³": 204, "1e20 per cm³": 123, "1e21 per cm³": 48.6}, "defects_per_cm3_that_lower_it_by": {"a tenth": 7.1e+18, "half": 1.2e+20}, "with_1e20_defects_per_cm3": {"fall_at_300_K_percent": 47, "added_thermal_resistivity_at_300_K_m_K_per_kW": 3.8, "conductivity_at_300_K_with_part_of_the_scattering_W_per_m_K": {"the change of mass alone": 168, "the change of the bonds alone": 153}, "other_conductivities_W_per_m_K": {"across c, at 300 K": {"pure": 235, "with_defects": 122}, "along c, at 300 K": {"pure": 234, "with_defects": 126}, "at 200 K": {"pure": 390, "with_defects": 178}, "at 400 K": {"pure": 167, "with_defects": 96.6}, "at 600 K": {"pure": 104, "with_defects": 68.5}, "with boundaries that limit free paths to 20 nm, at 300 K": {"pure": 21.5, "with_defects": 16.7}, "with boundaries that limit free paths to 100 nm, at 300 K": {"pure": 60.9, "with_defects": 36.6}, "with boundaries that limit free paths to 1000 nm, at 300 K": {"pure": 144, "with_defects": 70.0}}, "below_which_half_of_the_heat_is_carried_by_relaxation_times_at_300_K": {"frequency_THz": {"pure": 3.4}, "free_path_nm": {"pure": 370}}, "mean_scattering_rates_of_phonons_at_300_K_per_ns": {"1 THz": {"by_the_defects": 0.073, "by_their_mass_alone": 0.034, "by_their_bonds_alone": 0.032, "in_the_pure_crystal": 1.2}, "1.5 THz": {"by_the_defects": 0.47, "by_their_mass_alone": 0.18, "by_their_bonds_alone": 0.18, "in_the_pure_crystal": 2.1}, "2 THz": {"by_the_defects": 2.1, "by_their_mass_alone": 0.62, "by_their_bonds_alone": 0.67, "in_the_pure_crystal": 3.9}, "3 THz": {"by_the_defects": 54, "by_their_mass_alone": 4.3, "by_their_bonds_alone": 6.4, "in_the_pure_crystal": 12}, "4 THz": {"by_the_defects": 87, "by_their_mass_alone": 22, "by_their_bonds_alone": 67, "in_the_pure_crystal": 30}, "6 THz": {"by_the_defects": 57, "by_their_mass_alone": 12, "by_their_bonds_alone": 50, "in_the_pure_crystal": 29}}}, "lowest_resonance": {"frequency_THz": 3.5}, "the_guest's_neighbours": [{"to": "3 Ga", "distance_Å": 2.23, "stretching_constant_eV_per_Å2": 13.9}, {"to": "1 Ga", "distance_Å": 2.26, "stretching_constant_eV_per_Å2": 12.4}], "N's_neighbours_in_the_pure_crystal": [{"to": "3 Ga", "distance_Å": 1.94, "stretching_constant_eV_per_Å2": 8.1}, {"to": "1 Ga", "distance_Å": 1.95, "stretching_constant_eV_per_Å2": 7.6}], "principal_stiffnesses_against_moving_that_atom_alone_eV_per_Å2": {"As": [21.9, 21.9, 22.6], "N in the pure crystal": [19.4, 19.7, 19.7]}}, "PBEsol": {"mean_conductivity_at_300_K_W_per_m_K": {"pure": 221, "1e17 per cm³": 220, "1e18 per cm³": 217, "1e19 per cm³": 191, "1e20 per cm³": 114, "1e21 per cm³": 44.3}, "defects_per_cm3_that_lower_it_by": {"a tenth": 6.7e+18, "half": 1.1e+20}, "with_1e20_defects_per_cm3": {"fall_at_300_K_percent": 48, "added_thermal_resistivity_at_300_K_m_K_per_kW": 4.2, "conductivity_at_300_K_with_part_of_the_scattering_W_per_m_K": {"the change of mass alone": 158, "the change of the bonds alone": 140}, "other_conductivities_W_per_m_K": {"across c, at 300 K": {"pure": 220, "with_defects": 112}, "along c, at 300 K": {"pure": 223, "with_defects": 119}, "at 200 K": {"pure": 367, "with_defects": 163}, "at 400 K": {"pure": 157, "with_defects": 89.8}, "at 600 K": {"pure": 97.0, "with_defects": 63.6}, "with boundaries that limit free paths to 20 nm, at 300 K": {"pure": 20.6, "with_defects": 16.0}, "with boundaries that limit free paths to 100 nm, at 300 K": {"pure": 58.6, "with_defects": 35.2}, "with boundaries that limit free paths to 1000 nm, at 300 K": {"pure": 138, "with_defects": 66.7}}, "below_which_half_of_the_heat_is_carried_by_relaxation_times_at_300_K": {"frequency_THz": {"pure": 3.4}, "free_path_nm": {"pure": 350}}, "mean_scattering_rates_of_phonons_at_300_K_per_ns": {"1 THz": {"by_the_defects": 0.092, "by_their_mass_alone": 0.038, "by_their_bonds_alone": 0.041, "in_the_pure_crystal": 1.3}, "1.5 THz": {"by_the_defects": 0.62, "by_their_mass_alone": 0.21, "by_their_bonds_alone": 0.23, "in_the_pure_crystal": 2.4}, "2 THz": {"by_the_defects": 3.2, "by_their_mass_alone": 0.72, "by_their_bonds_alone": 0.92, "in_the_pure_crystal": 4.1}, "3 THz": {"by_the_defects": 110, "by_their_mass_alone": 5.4, "by_their_bonds_alone": 11, "in_the_pure_crystal": 13}, "4 THz": {"by_the_defects": 65, "by_their_mass_alone": 27, "by_their_bonds_alone": 80, "in_the_pure_crystal": 33}, "6 THz": {"by_the_defects": 55, "by_their_mass_alone": 11, "by_their_bonds_alone": 48, "in_the_pure_crystal": 29}}}, "lowest_resonance": {"frequency_THz": 3.3}, "the_guest's_neighbours": [{"to": "3 Ga", "distance_Å": 2.24, "stretching_constant_eV_per_Å2": 13.4}, {"to": "1 Ga", "distance_Å": 2.26, "stretching_constant_eV_per_Å2": 12.1}], "N's_neighbours_in_the_pure_crystal": [{"to": "4 Ga", "distance_Å": 1.95, "stretching_constant_eV_per_Å2": 7.9}], "principal_stiffnesses_against_moving_that_atom_alone_eV_per_Å2": {"As": [20.6, 20.6, 21.3], "N in the pure crystal": [18.3, 18.5, 18.5]}}}, "agreement": "At 300 K, 1e20 of these defects per cm³ lower the mean conductivity by 48% in r²SCAN, 47% in HSE06 and 48% in PBEsol. So the methods agree closely on the added resistivity, whose largest value is 1.10 times the smallest. Beside that of the N that it replaces, the guest's mean stiffness is 13% higher in r²SCAN, 13% higher in HSE06 and 13% higher in PBEsol. In every method the changes of mass and of the bonds scatter about equally. The lowest resonance is at 3.5 THz in r²SCAN, 3.5 THz in HSE06 and 3.3 THz in PBEsol.", "structure": {"host": {"cell_in_Å": {"r²SCAN": {"a": 3.189, "c": 5.193}, "HSE06": {"a": 3.184, "c": 5.18}, "PBEsol": {"a": 3.181, "c": 5.182}}, "sites_in_r²SCAN": [["Ga", "2b", 0.3333, 0.6667, 0.0], ["N", "2b", 0.3333, 0.6667, 0.3768]], "starting_structure": "a calculated one from the Materials Project"}, "the_guest's_place_in_r²SCAN_as_fractions_of_the_cell": [0.333, 0.666, 0.37], "nearby_atoms_in_r²SCAN_in_Å_from_the_guest_with_x_along_a_and_y_in_the_plane_of_a_and_b": [["As", 0.0, 0.0, 0.0], ["Ga", 1.83, -1.05, 0.78], ["Ga", 0.0, 2.11, 0.78], ["Ga", -1.83, -1.05, 0.78], ["Ga", 0.0, 0.0, -2.26], ["Ga", 0.0, 0.0, 3.23], ["N", 1.64, -0.95, -2.66], ["N", -1.63, 2.84, 0.03], ["N", 0.0, 1.9, -2.66], ["N", 1.64, -2.83, 0.03], ["N", 3.27, 0.0, 0.03], ["N", 1.63, 2.84, 0.03], ["N", -3.27, 0.0, 0.03], ["N", -1.64, -0.95, -2.66], ["N", -1.64, -2.83, 0.03], ["N", -1.64, -0.95, 2.71], ["N", 1.64, -0.95, 2.71], ["N", 0.0, 1.9, 2.71]]}, "notes": {"on all the methods": ["These values are for this defect alone, spread at random, with no clusters or precipitates. The higher concentrations may be far more than the crystal can dissolve.", "Spin–orbit coupling is left out.", "In r²SCAN, the added resistivity at 1e20 per cm³ changes by 1.6% without the finest mesh of wavevectors, by relaxation times, and by 6.6% if the second neighbours' own force constants come from the strain alone.", "The pure crystal's own force constants and scattering rates were calculated once beforehand, in 599 core-hours, which the runs below leave out."]}, "run_times": ["r²SCAN relaxation in VASP, 3 runs (72 to 192 atoms): 1,049 to 1,586 s each on 32 vCPUs (AMD EPYC, Intel Xeon).", "r²SCAN relaxation in VASP (72 atoms): 256 s on 16 vCPUs (AMD EPYC).", "r²SCAN force constants in VASP, 2 runs (72 atoms): 1,614 to 2,003 s each on 16 vCPUs (AMD EPYC).", "the change in the force constants, and the supercell's stability, 4 runs: 2 s each on 4 vCPUs (AMD EPYC, Intel Xeon).", "r²SCAN force constants in VASP, 3 runs (192 atoms): 2,036 to 3,738 s each on 32 vCPUs (AMD EPYC, Intel Xeon).", "the T-matrix, and the Boltzmann equation in phono3py, 3 runs: 177 to 184 s each on 16 vCPUs (Intel Xeon).", "the scattering's phase shifts, for any resonances, 3 runs: 52 to 76 s each on 16 vCPUs (AMD EPYC, Intel Xeon).", "HSE06 relaxation in VASP (72 atoms): 510 s on 32 vCPUs (Intel Xeon).", "HSE06 force constants in VASP, 4 runs (72 atoms): 1,184 to 3,038 s each on 32 vCPUs (AMD EPYC).", "PBEsol relaxation in VASP (72 atoms): 138 s on 16 vCPUs (AMD EPYC).", "PBEsol force constants in VASP (72 atoms): 1,457 s on 16 vCPUs (AMD EPYC)."]}